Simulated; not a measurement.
{"formula": "MgGeO3", "space_group": "C2/c", "property": "band gap's change with temperature", "method": {"name": "the non-adiabatic theory of Allen, Heine and Cardona, with r²SCAN's electrons and harmonic phonons from displaced atoms in a supercell, and a learned potential's thermal expansion", "program": "VASP 6.6.1, with our DFT code for the Born charges, the electronic permittivity and the expansion's effect on the gap; UPET 0.3.1 for the learned potentials; phonopy 4.13.0 to test the phonons; and our own scripts for the force constants, the longest polar waves, Fröhlich's estimate and the expansion", "known_error": "In our tests on tetrahedral group IV, III–V and II–VI semiconductors, 12 slopes near 300 K were typically 12% off measurement, mostly too gentle, and 15 zero-point shifts 40% off (most against the values in Miglio et al., arXiv:2011.12765), mostly too large in size, but other crystals may err far more: in LiH the method missed nearly all of the gap's measured fall from 0 to 300 K."}, "notes": ["Each shift, and each change of the cell, is from the static crystal, whose atoms are at rest. A band edge's shift is positive upward in energy. The edges' wave vectors are the ground state's, and a real or warm crystal may order its valleys otherwise. Excitons, spin–orbit coupling and the phonons' anharmonicity are left out.", "The thermal expansion is by the quasi-harmonic approximation to first order, in the learned potential PET-OMAD, on a structure that the potential relaxed and DFT didn't. Its strains are put on the cell that is given, and DFT gives their effect on the gap.", "Such potentials' expansions are typically 10 to 20% off measurement, and sometimes far more, and they often err on which axis expands more.", "The phonons were calculated in one supercell, of 80 atoms and with one wave vector for its electrons, and interpolated to a mesh of 12×12×14, with a correction for longer polar waves.", "A broadening of the levels by 20 meV leaves the polar phonons' part of the slope unsure by about 20%, and usually too steep.", "Fröhlich's binding, αħω, is what the field of the polar phonons alone would give a carrier at its band edge, and is only for comparison. Its mass is the square of the mean of √m over directions and over the edge's bands, a polar phonon's energy from the edge.", "A band edge's k is in the reciprocal vectors of the cell that is given.", "The gap at 300 K is the ground state's gap plus the shift, so it has that gap's error.", "The remaining notes are on the crystal's structure and ground state.", "The gap in r²SCAN is typically 20 to 30% too narrow, by our tests."], "values": {"slope_at_300_K_meV_per_K": -0.85, "zero_point_shift_meV": -584, "shift_at_300_K_meV": -709, "change_from_0_to_300_K_meV": -125, "band_gap_at_300_K_in_r²SCAN_eV": 2.74, "by_vibrations_at_a_fixed_lattice": {"slope_at_300_K_meV_per_K": -0.75, "zero_point_shift_meV": -543, "shift_at_300_K_meV": -653}, "by_thermal_expansion": {"slope_at_300_K_meV_per_K": -0.1, "zero_point_shift_meV": -41, "shift_at_300_K_meV": -56}, "valence_edge_at_a_fixed_lattice": {"at": "the zone-boundary point k = (1, 0, 0)", "slope_at_300_K_meV_per_K": 0.43, "zero_point_shift_meV": 340, "shift_at_300_K_meV": 403}, "conduction_edge_at_a_fixed_lattice": {"at": "Γ", "slope_at_300_K_meV_per_K": -0.31, "zero_point_shift_meV": -203, "shift_at_300_K_meV": -250}, "frohlich_coupling": {"hole": 4.1, "electron": 1.6}, "frohlich_binding_meV": {"hole": 321, "electron": 122}, "frohlich_mass_m_e": {"hole": 2.7, "electron": 0.38}, "mean_electronic_permittivity": 3.2, "mean_static_permittivity": 8.0, "mean_polar_phonon_meV": 77, "mean_phonon_meV": 52, "rms_displacement_along_one_axis_pm": {"O": {"0 K": 5.3, "300 K": 7.5}, "Mg": {"0 K": 5.0, "300 K": 7.3}, "Ge": {"0 K": 3.4, "300 K": 6.1}}, "volume_change_in_a_learned_potential_percent": {"0 K": 1.14, "300 K": 1.74}, "axes_change_at_300_K_in_a_learned_potential_percent": {"a": 0.69, "b": 0.71, "c": 0.43}}, "measured": ["Measured on MgGeO3 (Pbca): optical gap 5.68 eV (polycrystal, 295 K, diffuse reflectance).", "Measured on MgGeO3 (Pbca): static permittivity 6.8 (polycrystal, microwave dielectric measurement)."], "structure": {"cell": {"a": 9.603, "b": 8.932, "c": 5.162, "beta": 100.84}, "sites": [["Mg", "4e", 0, 0.0925, 0.25], ["Mg", "4e", 0, 0.7304, 0.25], ["Ge", "8f", 0.1997, 0.4052, 0.29], ["O", "8f", 0.116, 0.0904, 0.6309], ["O", "8f", 0.1172, 0.2566, 0.1182], ["O", "8f", 0.1389, 0.4302, 0.5982]], "relaxed_in": "r²SCAN", "starting_structure": "a measured one from the Crystallography Open Database"}, "ground_state": {"method": "r²SCAN", "program": "our DFT code", "energy_above_hull_meV_per_atom": 0, "band_gap_eV": 3.45, "magnetic_order": "none"}, "notes_on_the_results": {"notes": ["A second learned potential, PET-MAD, gives its own expansion, likewise of a structure that it relaxed, which moves the gap by −38 meV at 0 K and −49 meV at 300 K, with a slope of −0.077 meV/K.", "Halving that mesh moves the shifts at 0 and 300 K by 19 and 15 meV, and the slope by 0.04 meV/K.", "In VASP's runs for the vibrations, the gap between the wave vectors of the ground state's edges is 3.34 eV before any shift."]}, "run_times": {"this_property": ["Our DFT code, r²SCAN single point (20 atoms, 48 k-points): 10 s on 4 vCPUs (Intel Xeon).", "Our DFT code, r²SCAN single point, 7 runs (20 atoms, 196 k-points): 6 to 16 s each on 16 vCPUs (Intel Xeon), summing to 65 s.", "Our DFT code, r²SCAN DFPT permittivity and Born charges with their ground state (20 atoms, 48 k-points, 96-point k-mesh for the field's response in a reduced basis): 1.8 min on 16 vCPUs (Intel Xeon).", "The learned potential PET-OMAD, relaxation, and quasi-harmonic phonons in supercells (20-atom unit cell): 2.8 min on 16 vCPUs (AMD EPYC).", "Our DFT code, r²SCAN single point with band energies, 7 runs (20 atoms, 48 k-points, bands at 59 k-points): 5 to 30 s each on 16 vCPUs (Intel Xeon), summing to 86 s.", "The learned potential PET-MAD, relaxation, and quasi-harmonic phonons in supercells (20-atom unit cell): 2.0 min on 16 vCPUs (Intel Xeon)."]}}